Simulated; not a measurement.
{"film": "amorphous In₂O₃", "defect": "an oxygen vacancy", "series": "Oxygen vacancies in amorphous In₂O₃, from site to site", "method": "Plane-wave PAW DFT in our DFT code, at the one k-point (¼, ¼, ¼) and at the film's own fixed lattice. r²SCAN found the structures, with the middle of a smooth cutoff at 330 eV in the searches and then at 540 eV. HSE06, DD-PBE0 and HISS are single points at those structures, at 510 eV. DD-PBE0 has 1/ε∞ = 0.243 of exact exchange, by the film's calculated ε∞, and HISS is a double range-separated hybrid. An even number of electrons was relaxed without spin, and then tested for a lower magnetic state in r²SCAN, but in the hybrids only at saddles with a narrow gap. \"HSE06, relaxed\" is no single point, but has each structure converged again in HSE06. At each charge DFT relaxed starting structures about the site, and for a full shell that stayed there a learned potential proposed more. The lowest form at the site was taken, which needn't be the lowest in the cell. Where hops were searched, it then settled, step by step, into any lower minimum that it reaches with its electrons kept, either over less than 0.2 eV or, if that minimum is no hop away, by a way no higher than its lowest hop. Values are for the settled form unless they say otherwise. A vacancy lies at that O site of the perfect film which is left over when all O are matched to those by the least movement, so it can move while trapped electrons stay on some of the same metals. An ionised one often settles at another site, and its main level then includes that move. Annealing, which wasn't done, would let an ionised one find lower sites and the glass close up further about it, and so raise its levels. A formation energy has the Fermi level at the conduction edge, counts O from ½O₂ and H from ½H₂ at rest, and has Kumagai and Oba's correction for a charge's images. A level (q/q′) is the Fermi level at which those charges tie. Levels are counted from the same method's conduction edge in the perfect cell, with its atoms at rest, so a negative one is in the gap and a positive one in the band. That edge is at Γ, from a 2×2×2 mesh. Electrons that spread over more than a quarter of the atoms are the band's, and give no value. Atoms' shares and charges, lengths and harmonic wavenumbers are r²SCAN's. A free energy adds the ideal gas and three modes for each atom that comes or goes, and no other change in the film's vibrations or edges. To see whether the glass itself had relaxed, each full shell's form was undone, with any missing O put back in the best of up to 25 holes. A form one hop away wasn't, and may include such a gain. It's the end of one of the lowest few hops, and others may end lower. In, Ga and Zn count as bonded to O within 2.65, 2.35 and 2.5 Å, and to H within 2.45, 2.2 and 2.25. A bond to O is broken or made if it passes that by 0.15 Å on both sides. Coordinates are in Å from the O, the vacant site, the H or the middle of two H.", "film's_making": "The film is modelled by 7 cubic, periodic and stoichiometric cells of 180 atoms, with no surface and no hydrogen of their own. A learned potential cooled each from a melt, at 30 K/ps from 1,900 to 700 K, at no pressure. Most compositions were cooled more slowly, but those like this one then tend to crystallise. 5 more of this film's cells were dropped for beginning to crystallise. r²SCAN relaxed the cells to zero pressure, though a cube keeps a shear stress of about 1 GPa, and aged them: it put a vacancy (neutral, and +2) or a proton at each O, or a hydride beside each metal atom, relaxed, undid that and relaxed again, and kept any form that was over 0.04 eV lower with no O–O or metal–metal bond. A wider search can still find lower ones. A sputtered or ALD film isn't made so, and its structure may differ.", "known_errors": "At 34 sites r²SCAN's search was repeated with twice the effort and another seed. Of their 60 forms, 49 kept their energy within 0.05 eV. Seven came out lower, by up to 0.4 eV (about 30% of r²SCAN's gap), and four higher, by up to 0.75. Forms in five compositions were relaxed again in cells eight times as large, in r²SCAN at the lower cutoff and with no new search. Some bare vacancies then gave their electrons to the band, and fell by 0.4 to 1.5 eV (30% of r²SCAN's gap or more), so the small cell can hold forms that a film wouldn't. They were all three neutral ones whose filled level lay within 0.3 eV of the conduction edge, three of 13 from there to 0.7, and seven of nine at +1 within 0.6, but none of 13 deeper forms. With electrons kept at the defect, 39 levels moved by 0.05 eV (root mean square; 4% of that gap), and 81 formation energies by 0.06, but 20 others, in which more than five atoms move over 0.5 Å, by 0.18 (15%). At the same structures, 16 r²SCAN levels differed in VASP by 0.04 eV, and 40 formation energies by 0.07 (root mean squares; 3 and 5% of the gap). From each method's conduction edge, 29 levels lay on average 0.57 eV higher in r²SCAN than in the RPA with G₀W₀'s edge, and 0.40 higher in HSE06 (19 and 14% of G₀W₀'s gap). DD-PBE0's and HISS's differed from the RPA's by 2 and 5% of it (root mean squares), though their gaps are 17% wider. Where the ionised vacancy barely stays at its site, how far it settles depends on the search. ", "lab_check": "We found no measured thermodynamic level or formation energy of this defect in an amorphous film, so those and their trends with composition are unchecked. In crystalline ZnO, each method makes the vacancy deep, with no stable +1 charge, as is observed. Its filled level's depth there was 32% (1.0 eV) less than its absorption peak's energy in HSE06, which misses our bar of 0.8 eV, and 9 to 11% less in DD-PBE0 and HISS. With no bar set, 53 neutral vacancies' filled levels in amorphous InGaZnO₄ were compared with the mean optical depths of states in two sorts of transistor, which were put down to vacancies only by comparison with DFT. On average HSE06's were 17 and 31% too shallow, DD-PBE0's 36 and 13% too deep, and HISS's within 15%. HSE06's gap of amorphous InGaZnO₄ is 21% under measured ones, and DD-PBE0's and HISS's are 8 to 9% over.", "cell": {"atoms": "In72 O108", "side_Å": 13.44, "film's_density_g/cm³": 6.77}, "site": "cell 4, site 143 (In3), an O that was chosen at random, apart from its cell's others", "that_O_in_the_perfect_film": {"its_metals_(and_how_many_O_each_has)": "In at 2.23 Å (6 O), In at 2.24 Å (6 O), In at 2.25 Å (6 O)", "Bader_charge_e": -1.29, "electron's_potential_energy_over_the_mean_at_O_eV": 0.42, "atoms_within_3.5_Å_xyz": "O 0.00 0.00 0.00; In 2.12 0.54 0.42; In 0.04 -2.01 0.99; In -0.65 0.38 -2.12; In -1.91 0.52 1.82; O 2.11 -1.37 1.43; O -1.42 -1.57 -2.18; O 1.53 1.53 2.15; O -0.85 -0.98 2.76; O -1.57 2.48 1.11; O -2.53 1.36 -1.62; O 1.05 -0.39 -3.11; O 2.40 1.83 -1.39; O -3.41 -0.14 0.54; O -1.81 -2.95 0.27"}, "cell's_gap_eV": {"r²SCAN": 0.99, "HSE06": 1.93, "DD-PBE0": 2.55, "HISS": 2.83, "HSE06, relaxed": 2.04}, "calculated_static_permittivity_in_the_correction": 15.9, "charges": [{"charge": "+2", "starting_structures": "28, of which 1 went to another place or bonding", "film's_change": {"furthest_move": "In by 0.62 Å", "move_over_0.5_Å": "1 In and 1 O"}, "atoms_within_3.5_Å_xyz": "O -1.09 -1.38 -1.75; In -0.01 -2.26 1.12; In -0.73 0.53 -2.54; O -0.78 -0.83 2.50; O 2.01 -1.34 1.35; In 2.67 0.61 0.71; In -2.15 0.58 1.93; O 1.50 1.50 2.15; O -1.51 2.42 1.08; O -2.46 1.37 -1.62; O 2.41 1.81 -1.28; O 1.08 -0.33 -3.13; O -3.44 -0.16 0.52", "formation_energy_eV": {"r²SCAN": 1.57, "HSE06": 1.53, "DD-PBE0": 2.09, "HISS": 2.46, "HSE06, relaxed": 1.6}, "of_which_the_images'_correction_in_r²SCAN_eV": 0.33, "a_lower_form_one_hop_away": {"hop": "the vacancy moves", "barrier_in_r²SCAN_eV": 0.94, "formation_energy_eV": {"r²SCAN": 1.38, "HSE06": 1.41, "DD-PBE0": 1.97, "HISS": 2.49, "HSE06, relaxed": 1.48}}, "to_add_for_a_free_energy_eV": {"for its O, against 0.2 bar of O₂": {"100 °C": -0.36}}}, {"charge": "+1", "starting_structures": "1, of which 1 gave electrons to the conduction band", "no_form": "r²SCAN found none here, and the hybrids weren't tried."}, {"charge": "0", "starting_structures": "52, of which 47 gave electrons to the conduction band and 5 went to another place or bonding", "no_form": "r²SCAN found none here, and the hybrids weren't tried."}], "level_(+2/0)_from_the_conduction_edge_eV": "None was found: in r²SCAN no starting structure held further electrons at the defect while that stayed at its site, so there it's a shallow donor.", "note_on_the_runs": "A run of rough relaxations has up to four, with the time of all and the steps of the longest.", "run_times": ["rough r²SCAN relaxations of a search, in our DFT code, 16 runs (179 to 180 atoms): 95 to 481 s each on 8 vCPUs (AMD EPYC).", "relaxations with a learned potential, and not DFT (179 atoms): 8 s on one shared H100.", "rough r²SCAN relaxations of a search, in our DFT code, 9 runs (179 atoms): 466 to 3,671 s each on 4 vCPUs (AMD EPYC, Intel Xeon).", "r²SCAN relaxation and single point, in our DFT code (179 atoms): 320 s on 8 vCPUs (AMD EPYC).", "single points in HSE06, DD-PBE0, HISS, with the search for lower states, in our DFT code, 2 runs (179 to 180 atoms): 40 to 49 s each on one H200.", "HSE06 relaxation and single point, in our DFT code, 2 runs (179 to 180 atoms): 28 to 30 s each on one H200.", "the molecule O₂ in each method, in our DFT code (2 atoms): 53 s on one H200.", "r²SCAN force constants by finite differences, in our DFT code (180 atoms): 350 s on 8 vCPUs (AMD EPYC).", "rough r²SCAN relaxations of a search, in our DFT code (180 atoms): 16 s on one H200.", "r²SCAN relaxation and single point, in our DFT code (180 atoms): 17 s on one H200.", "single points in r²SCAN, HSE06, DD-PBE0, HISS, with the search for lower states, in our DFT code (180 atoms): 139 s on one H200.", "single points in HSE06, with the search for lower states, in our DFT code (180 atoms): 42 s on one H200."]}